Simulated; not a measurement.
{"formula": "Zn2SiO4", "space_group": "R-3", "property": "surface energy and band edges", "of": {"face": "(1 0 -1 1)", "terminations": ["O (out of ZnO), with Zn at 0.47 Å, Zn at 1.22 Å, O at 1.47 Å, Si at 1.57 Å, 2 O (out of 3 O) at 1.75 Å and 3 O at 2.18 Å beneath it as cut", "O (out of 3 O), with Zn at 0.73 Å, Si at 1.53 Å, O at 1.63 Å, Zn (out of ZnO) at 1.84 Å and 2 O at 2.09 Å beneath it as cut"]}, "method": {"name": "r²SCAN on a slab, with HSE06 for the band edges that are marked so", "program": "dft", "known_error": "In our tests on ten faces, ionisation energies were on average 0.4 eV off in HSE06 and 0.8 in r²SCAN, and up to 1.1 and 1.7 too low (MgO), and seven faces' affinities 0.3 and 0.4 eV off on average, and up to 0.9 and 1.2; the surface energy is untested."}, "notes": ["The band edges are the crystal's own, and leave out the face's states in the gap, which either side may hold.", "The cut isn't flat, but goes round some atoms.", "The cut breaks 14.1 Zn–O (1.94 to 1.98 Å) bonds per nm², for the two new faces together.", "The slab's two sides differ, so its energy and stress are their means, and any pair of numbers is in the order of the terminations.", "The slab is bare and stoichiometric. A learned potential (PET-OMat) chose its cut and starting positions, from which r²SCAN relaxed it, with its middle held. A reconstruction may have been missed.", "The remaining notes are on the crystal's structure and ground state.", "The gap in r²SCAN is typically 20 to 30% too narrow, by our tests."], "caution": "Some of these results are doubtful; see the notes after them.", "structure": {"cell": {"a": 13.942, "c": 9.289}, "sites": [["Zn", "18f", 0.0171, 0.2094, 0.0844], ["Zn", "18f", 0.0222, 0.2145, 0.4183], ["Si", "18f", 0.0155, 0.2114, 0.7504], ["O", "18f", 0.0036, 0.3219, 0.7488], ["O", "18f", 0.077, 0.2057, 0.8965], ["O", "18f", 0.082, 0.2079, 0.6068], ["O", "18f", 0.105, 0.2156, 0.25]], "relaxed_in": "r²SCAN", "starting_structure": "a measured one from the Crystallography Open Database", "slab": {"atoms": 126, "thickness_A": 22.1, "surface_cell": {"a": 8.62, "b": 8.62, "gamma": 107.9}}}, "values": {"mean_surface_energy_J_per_m2": 1.35, "ionisation_energy_eV": [7.76, 7.88], "electron_affinity_eV": [4.26, 4.39], "ionisation_energy_hse06_eV": [8.64, 8.78], "electron_affinity_hse06_eV": [3.8, 3.94], "filled_surface_states_above_valence_top_eV": 0.79, "mean_tensile_surface_stress_averaged_over_directions_N_per_m": -0.1, "outer_atoms_move_out_from_slab_middle_A": [{"O": -0.12}, {"O": -0.48}]}, "ground_state": {"method": "r²SCAN", "program": "dft", "energy_above_hull_meV_per_atom": 0, "magnetic_order": "none"}, "notes_on_the_results": {"notes": ["Relaxing moves Zn atoms by up to 1.4 Å, so the values are of a face that has rearranged, and may no longer end as it was cut."]}, "run_times": {"this_property": ["The learned potential PET-OMat, first guess at the structure, which DFT may not use (42 atoms): 12 s on 4 vCPUs (AMD EPYC).", "The learned potential PET-OMat, screening and relaxations of candidate slabs, 4 runs: from 3.2 min (at most 128 atoms, 1 face) to 17 min (at most 200 atoms, 6 faces) on 16 vCPUs (AMD EPYC), summing to 35 min.", "r²SCAN relaxation in a fixed cell, 8 runs (4 k-points, cell with vacuum): from 34 s (84 atoms, 5 steps) to 3.2 min (210 atoms, 6 steps) on 16 vCPUs (AMD EPYC), summing to 12 min.", "r²SCAN single point, 18 runs: from 13 s (42 atoms, 36 k-points) to 12 min (126 atoms, 49 k-points, cell with vacuum) on 16 vCPUs (AMD EPYC), summing to 27 min.", "r²SCAN single point with band energies, 4 runs (cell with vacuum): from 96 s (126 atoms, 9 k-points, bands at 17 k-points) to 5.3 min (210 atoms, 6 k-points, bands at 17 k-points) on 16 vCPUs (AMD EPYC), summing to 15 min.", "r²SCAN single point with band energies (42 atoms, 3×3×3 k-mesh, bands at 1 k-point): 16 s on 4 vCPUs (AMD EPYC).", "HSE06 single point (42 atoms, 3×3×3 k-mesh): 37 s on 16 vCPUs (AMD EPYC).", "HSE06 single point, 2 runs (126 atoms, 2 k-points, cell with vacuum): 37 to 45 min each on 32 vCPUs (Intel Xeon).", "HSE06 single point, 2 runs (84 atoms, 4 k-points, cell with vacuum): 46 to 61 min each on 16 vCPUs (AMD EPYC).", "Together these used 97 vCPU-hours.", "These runs were for 4 cuts of its faces together."]}}